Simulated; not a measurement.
{"formula": "BaCa3Ge2", "space_group": "Pmc2_1", "property": "Bader charges", "method": {"name": "r²SCAN, with Bader's analysis of the density", "program": "our DFT code", "known_error": "In our tests on over 100 crystals, our DFT code's and VASP's mean charges of an element differed by 0.01 e in the median, and by about 0.3 e at most, in perchlorates, where our DFT code's match a calculation with all the electrons."}, "notes": ["Sites are numbered by element in the order of the structure's list, and are given only where an element's atoms differ by 0.05 e or more.", "A Bader charge is not an oxidation state: in a salt it's usually smaller, and in an alloy it also counts how the atoms share the space.", "Our own script averages the atoms' charges, and gives any maximum of the density on a bond between two like atoms of a non-metal or metalloid to those atoms."], "structure": {"cell": {"a": 4.972, "b": 9.083, "c": 8.188}, "sites": [["Ba", "2a", 0, 0.075, 0], ["Ca", "2a", 0, 0.3339, 0.3731], ["Ca", "2b", 0.5, 0.1827, 0.6647], ["Ca", "2b", 0.5, 0.4306, 0.0539], ["Ge", "2a", 0, 0.3604, 0.7438], ["Ge", "2b", 0.5, 0.1547, 0.2852]], "relaxed_in": "r²SCAN", "starting_structure": "a calculated one from the Alexandria database"}, "values": {"mean_charges_e": {"Ba": 1.11, "Ca": 1.31, "Ge": -2.52}, "charges_of_unlike_sites_e": {"Ge1": -2.57, "Ge2": -2.47}, "mean_basin_volumes_Å3": {"Ba": 31.0, "Ca": 17.0, "Ge": 51.5}}, "ground_state": {"method": "r²SCAN", "program": "our DFT code", "energy_above_hull_meV_per_atom": 22, "magnetic_order": "none"}, "notes_on_the_results": {"notes": ["The remaining notes are on the crystal's structure and ground state.", "At its size, the gap in r²SCAN is typically 20 to 40% too narrow, by our tests, and can be under half the real one."]}, "run_times": {"this_property": ["Our DFT code, r²SCAN single point with Bader charges (12 atoms, 108 k-points): 34 s on 4 vCPUs (AMD EPYC)."]}}